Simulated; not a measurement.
{"formula": "Cu2HgSiTe2Se2", "space_group": "C2", "property": "Seebeck coefficient against doping and temperature", "of": {"carriers": "holes"}, "method": {"name": "Boltzmann equation at a constant relaxation time, on r²SCAN's bands with spin–orbit coupling and without rVV10", "program": "The DFT code and BoltzTraP2 26.3.1", "known_error": "In our tests on 18 doped crystals with gaps under 1 eV in r²SCAN, it missed 76 measured coefficients by 24 μV/K in the median, and nine in ten by under 100."}, "notes": ["BoltzTraP2 interpolated the bands from 371 k-points that symmetry leaves distinct, and misses further points near the edges by about 1 meV.", "The undoped values hang on the gap, and the coefficient above all on the assumption that electrons and holes have the same relaxation time. At 300 K they hold only for a perfect crystal, since a real one's defects can outnumber so few carriers.", "Each mass is that of one parabolic band with as many holes and the same conductivity or Seebeck coefficient. Those are of the holes alone, and count the undoped crystal's own among them.", "The values without an axis are for grains of all orientations side by side. In so low a symmetry the axes are the conductivity's principal ones, which are found anew at each doping and temperature.", "While one sign of carrier conducts, the coefficient depends on how the relaxation time changes with energy, and not on its length. The second set of values has scattering in proportion to the density of states, which in doped crystals missed measurements by more, nearly always falling short, and sometimes had the wrong sign.", "Doping only moves the Fermi level in the static crystal's bands, which is crude at 10²¹ per cm³. Phonon drag and polarons are left out, and whether the crystal can be so doped or so heated isn't calculated.", "The remaining notes are on the crystal's structure and ground state.", "r²SCAN+rVV10 puts Cu's and Ag's filled d levels too high, so such a compound's gap is typically 0.6 to 1.1 eV too narrow, and can close."], "caution": "Some of these results are doubtful; see the notes after them.", "values": {"net_doping_per_cm3": [1e+18, 1e+19, 1e+20, 1e+21], "seebeck_coefficient_microvolt_per_K": {"300 K": [360, 193, 91, 51], "600 K": [-56, 279, 178, 96], "900 K": [-119, 28, 240, 132]}, "seebeck_coefficient_with_scattering_by_density_of_states_microvolt_per_K": {"300 K": [195, 98, 19, -6], "600 K": [-180, -44, 54, 4], "900 K": [-122, -135, 12, 16]}, "seebeck_coefficient_by_axis_microvolt_per_K": {"best conducting": {"300 K": [351, 178, 75, 39], "600 K": [47, 273, 152, 78], "900 K": [-97, 86, 213, 111]}, "second": {"300 K": [384, 223, 105, 53], "600 K": [-99, 294, 194, 100], "900 K": [-148, -1, 252, 136]}, "third": {"300 K": [383, 239, 128, 67], "600 K": [-191, 268, 231, 122], "900 K": [-107, -35, 286, 159]}}, "conductivity_over_relaxation_time_1e18_per_ohm_m_s": {"300 K": [0.092, 0.8, 5.2, 34], "600 K": [0.3, 0.61, 4.7, 32], "900 K": [1.3, 1.2, 4.1, 30]}, "conductivity_over_relaxation_time_by_axis_1e18_per_ohm_m_s": {"best conducting": {"300 K": [0.19, 1.6, 8.6, 41], "600 K": [0.4, 1.1, 7.3, 38], "900 K": [1.6, 1.5, 5.9, 35]}, "second": {"300 K": [0.063, 0.57, 5.1, 37], "600 K": [0.31, 0.55, 4.7, 36], "900 K": [1.5, 1.3, 4.2, 33]}, "third": {"300 K": [0.019, 0.18, 1.9, 23], "600 K": [0.2, 0.23, 2.0, 23], "900 K": [0.95, 0.8, 2.2, 22]}}, "undoped_seebeck_coefficient_microvolt_per_K": {"300 K": -197, "600 K": -150, "900 K": -133}, "undoped_seebeck_coefficient_with_scattering_by_density_of_states_microvolt_per_K": {"300 K": -318, "600 K": -166, "900 K": -120}, "undoped_seebeck_coefficient_by_axis_microvolt_per_K": {"best conducting": {"300 K": -68, "600 K": -71, "900 K": -117}, "second": {"300 K": -261, "600 K": -188, "900 K": -161}, "third": {"300 K": -362, "600 K": -227, "900 K": -112}}, "undoped_conductivity_over_relaxation_time_1e18_per_ohm_m_s": {"300 K": 0.019, "600 K": 0.35, "900 K": 1.4}, "undoped_conductivity_over_relaxation_time_by_axis_1e18_per_ohm_m_s": {"best conducting": {"300 K": 0.026, "600 K": 0.42, "900 K": 1.6}, "second": {"300 K": 0.018, "600 K": 0.36, "900 K": 1.6}, "third": {"300 K": 0.013, "600 K": 0.26, "900 K": 0.98}}, "undoped_carriers_of_each_sign_per_cm3": {"300 K": 4.2e+16, "600 K": 1.3e+18, "900 K": 7.4e+18}, "fermi_level_below_the_valence_band_top_eV": {"300 K": [-0.04, 0.02, 0.13, 0.35], "600 K": [-0.14, -0.05, 0.1, 0.33], "900 K": [-0.17, -0.13, 0.04, 0.29]}, "conductivity_mass_in_electron_masses": {"300 K": [0.31, 0.35, 0.54, 0.83], "600 K": [0.48, 0.5, 0.6, 0.87], "900 K": [0.64, 0.64, 0.7, 0.94]}, "seebeck_mass_in_electron_masses": {"300 K": [0.38, 0.42, 0.7, 1.7], "600 K": [0.62, 0.65, 0.85, 1.7], "900 K": [0.94, 0.95, 1.1, 1.7]}, "highest_power_factor_over_relaxation_time_1e10_W_per_m_K2_s": {"300 K": 8.7, "600 K": 30, "900 K": 52}, "doping_at_that_power_factor_per_cm3": {"300 K": 1e+21, "600 K": 1e+21, "900 K": 1e+21}, "seebeck_coefficient_at_that_power_factor_microvolt_per_K": {"300 K": 51, "600 K": 96, "900 K": 132}, "with_a_coefficient_of_at_least_100_microvolt_per_K": {"highest_power_factor_over_relaxation_time_1e10_W_per_m_K2_s": {"300 K": 4.0, "600 K": 29}, "doping_at_that_power_factor_per_cm3": {"300 K": 7e+19, "600 K": 9e+20}, "seebeck_coefficient_at_that_power_factor_microvolt_per_K": {"300 K": 101, "600 K": 100}}, "gap_of_these_bands_eV": 0.19}, "structure": {"cell": {"a": 12.661, "b": 5.932, "c": 5.909, "beta": 116.7}, "sites": [["Cu", "4c", 0.2499, 0, 0.2774], ["Hg", "2a", 0, 0.507, 0], ["Si", "2b", 0, 0.0332, 0.5], ["Te", "4c", 0.1391, 0.7859, 0.8607], ["Se", "4c", 0.1297, 0.2366, 0.4011]], "relaxed_in": "r²SCAN+rVV10", "starting_structure": "a calculated one from the Open Quantum Materials Database"}, "ground_state": {"method": "r²SCAN+rVV10", "program": "dft", "energy_above_hull_meV_per_atom": 31, "magnetic_order": "none"}, "notes_on_the_results": {"notes": ["The undoped crystal's own electrons and holes change the coefficient by 10 μV/K or more up to 10¹⁹ per cm³ at 600 K and up to 10²⁰ at 900 K, and the second set's often at heavier doping and lower temperature too. Those values, of which some even have their sign reversed, hang on the gap, and on giving electrons and holes the same relaxation time. r²SCAN usually makes a gap too narrow. HSE06 gives these bands a gap of 0.76 eV.", "The bands have a gap of 0.19 eV, against a gap of 0.25 eV without spin–orbit coupling.", "Within 0.3 eV of their top, the valence bands have maxima at Γ (one valley) and at Γ (one valley, 0.15 eV lower).", "The highest power factor is sought among the dopings of 10¹⁷ to 10²¹ per cm³ that give the coefficient the carriers' own sign, and leave the Fermi level within 0.5 eV of the gap. At 300, 600 and 900 K it is still rising at one of those limits. At 300 and 600 K its coefficient is under 100 μV/K in size, so the carriers' own conduction of heat would leave a poor thermoelectric."]}, "run_times": {"this_property": ["r²SCAN single point, 2 runs (8 atoms): 9 s (48 k-points) and 23 s (200 k-points) on 4 vCPUs (AMD EPYC).", "r²SCAN single point with band energies (8 atoms, 135 k-points, bands at 172 k-points): 20 s on 16 vCPUs (AMD EPYC).", "r²SCAN single point with band energies (8 atoms, 135 k-points, bands at 5 k-points): 14 s on 4 vCPUs (AMD EPYC).", "r²SCAN+SOC single point with band energies, 4 runs (8 atoms, 96 k-points): from 26 s (bands at 45 k-points) to 51 s (bands at 140 k-points) on 16 vCPUs (AMD EPYC), summing to 2.6 min.", "BoltzTraP2, band interpolation and Boltzmann transport (8 atoms, 10 bands, 371 irreducible k-points): 17 s on 4 vCPUs (Intel Xeon).", "BoltzTraP2, band interpolation and search for valleys (8 atoms, 10 bands, 371 irreducible k-points): 15 s on 4 vCPUs (Intel Xeon).", "Together these used 53 vCPU-minutes."]}}